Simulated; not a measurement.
{"formula": "Na2NbO2(AsO4)", "space_group": "C2/c", "property": "electric field gradients and quadrupole couplings", "method": {"name": "r²SCAN", "program": "dft", "known_error": "In our tests on 74 crystals, 83 quadrupole couplings of various elements lay typically 10% from the measured ones, and within 25% four times in five, though small ones can be far off."}, "notes": ["The gradients are for atoms at rest. Vzz is the tensor's principal value of largest size. A coupling is the size of eQVzz/h, for the isotope's tabulated quadrupole moment Q (Stone, IAEA, INDC(NDS)-0833, 2021). A site's number counts its element's sites in the structure's order.", "The remaining notes are on the crystal's structure and ground state.", "In a wide-gap oxide of Ti, V, Nb, Ta, Mo or W, the gap in r²SCAN is typically 0 to 15% below the measured edge of absorption, by our tests."], "values": {"sites": {"Na1": {"Vzz_1e21_V_per_m2": 1.37, "asymmetry": 0.39, "isotope": "23Na", "quadrupole_coupling_size_MHz": 3.44, "highest_NQR_line_MHz": 1.76}, "Na2": {"Vzz_1e21_V_per_m2": -1.38, "asymmetry": 0.67, "isotope": "23Na", "quadrupole_coupling_size_MHz": 3.47, "highest_NQR_line_MHz": 1.86}, "Na3": {"Vzz_1e21_V_per_m2": -0.86, "asymmetry": 0.73, "isotope": "23Na", "quadrupole_coupling_size_MHz": 2.17, "highest_NQR_line_MHz": 1.18}, "Nb": {"Vzz_1e21_V_per_m2": 13.1, "asymmetry": 0.64, "isotope": "93Nb", "quadrupole_coupling_size_MHz": 102, "highest_NQR_line_MHz": 16.4}, "As": {"Vzz_1e21_V_per_m2": -7.04, "asymmetry": 0.48, "Vzz_axis": "towards a neighbouring O", "isotope": "75As", "quadrupole_coupling_size_MHz": 52.9, "highest_NQR_line_MHz": 27.5}, "O1": {"Vzz_1e21_V_per_m2": 13.6, "asymmetry": 0.04, "isotope": "17O", "quadrupole_coupling_size_MHz": 8.39, "highest_NQR_line_MHz": 2.52}, "O2": {"Vzz_1e21_V_per_m2": -3.21, "asymmetry": 0.39, "isotope": "17O", "quadrupole_coupling_size_MHz": 1.99, "highest_NQR_line_MHz": 0.579}, "O3": {"Vzz_1e21_V_per_m2": 12.6, "asymmetry": 0.23, "isotope": "17O", "quadrupole_coupling_size_MHz": 7.79, "highest_NQR_line_MHz": 2.31}, "O4": {"Vzz_1e21_V_per_m2": 12.6, "asymmetry": 0.17, "isotope": "17O", "quadrupole_coupling_size_MHz": 7.79, "highest_NQR_line_MHz": 2.32}, "O5": {"Vzz_1e21_V_per_m2": 12.4, "asymmetry": 0.19, "isotope": "17O", "quadrupole_coupling_size_MHz": 7.7, "highest_NQR_line_MHz": 2.29}, "O6": {"Vzz_1e21_V_per_m2": -2.61, "asymmetry": 0.56, "isotope": "17O", "quadrupole_coupling_size_MHz": 1.62, "highest_NQR_line_MHz": 0.46}}}, "structure": {"cell": {"a": 14.528, "b": 10.821, "c": 7.299, "beta": 108.58}, "sites": [["Na", "4e", 0, 0.0068, 0.25], ["Na", "4e", 0, 0.456, 0.25], ["Na", "8f", 0.1414, 0.2107, 0.0614], ["Nb", "8f", 0.2104, 0.4989, 0.6124], ["As", "8f", 0.1281, 0.1887, 0.5472], ["O", "8f", 0.0167, 0.1426, 0.5283], ["O", "8f", 0.0991, 0.419, 0.0578], ["O", "8f", 0.1324, 0.3433, 0.5048], ["O", "8f", 0.1615, 0.1188, 0.3706], ["O", "8f", 0.2039, 0.1581, 0.7756], ["O", "8f", 0.2392, 0.4496, 0.8743]], "relaxed_in": "r²SCAN", "starting_structure": "a measured one from the Crystallography Open Database"}, "ground_state": {"method": "r²SCAN", "program": "dft", "energy_above_hull_meV_per_atom": 0, "magnetic_order": "none"}, "notes_on_the_results": {"notes": ["By Löwdin's projections, As's p orbital along the axis of Vzz holds 0.67 electrons, and the two across it 0.67 each on average. These counts move charge from anions to cations, so they compare only between sites with like neighbours, and to about 0.03 electron. In our tests an imbalance of under 0.2 electron followed the gradient poorly."]}, "run_times": {"this_property": ["r²SCAN single point with electric field gradients (40 atoms, 75 k-points): 17 s on 16 vCPUs (AMD EPYC).", "r²SCAN single point (40 atoms, 75 k-points): 30 s on 16 vCPUs (AMD EPYC).", "Together these used 13 vCPU-minutes."]}}